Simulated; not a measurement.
{"material": "amorphous Zr₀.₇Ti₀.₃O₂ on Si", "family": "amorphous insulators on silicon, germanium and other cubic channels", "design": {"channel": "Si", "host": "Zr", "guest": "Ti", "share": 0.3, "nitrogen": 0}, "what": "one cell of amorphous Zr₀.₇Ti₀.₃O₂", "formula": "Ti10Zr23O66", "method": "Quenched from the melt with the learned potential PET-MAD, which also gave the vibrations, and relaxed with its cell in r²SCAN (our DFT code). The gap with vibrations is from one snapshot, so its difference from the gap at rest is noisy. A gap is at Γ. It passes over one filled level for every 20 anions, and up to as many empty ones that are spread over fewer than ten atoms. The optical permittivity is from r²SCAN in VASP.", "check_against_measurements": {"summary": "This method failed its check, against internal photoemission from one group on 12 channels and photoemission from seven groups on silicon. Between channels, a change in the insulator's conduction edge over the channel's valence edge was 0.68 eV off (root mean square), where 0.5 was allowed and predicting no change gives 0.70. A change of insulator was 0.69 eV off for electrons, against 0.64, and 0.87 for holes, against 0.92. Without silica, both were about twice as far off as predicting no change. Against internal photoemission, the conduction edges of insulators other than silica lay 0.5 eV too low on silicon, on average, and 0.5 eV too high on germanium. Barriers for holes were 0.7 eV too high on average, and Al₂O₃'s and HfO₂'s on silicon 0.9 to 2.3 eV too high. Nine of the alloy channels weren't compared, SiGe among them. The channel's gap, which the barrier for electrons subtracts, is unchecked, as are the density, the permittivity and the bonds.", "properties": {}}, "caveats": ["By our own rule, a cell is partly crystallised if its cations' strongest Bragg peak is over half a perfect crystal's. Glassy ones have 0.15 to 0.4 of it, and some lie between.", "The hybrid's gaps of these glasses can miss those of real films by about 2 eV either way. Silica's is 9.9 eV against a measured 8.9 (Afanas'ev and Stesmans, 2000)."], "quench_ps": 13.8, "partly_crystallised": false, "density_g_cm3": 4.804, "optical_permittivity_zz": 4.806, "gap_ev": {"r2scan": 3.47, "hse06": 4.739, "dielectric_dependent_pbe0": 5.089, "dielectric_dependent_pbe0_with_vibrations": 4.566}, "cations": {"Ti": {"anions_around": 5.8, "median_bond_angstrom": 1.944}, "Zr": {"anions_around": 6.652, "median_bond_angstrom": 2.143}}, "largest_force_left_ev_angstrom": 0.049, "structure_from_learned_potential": {"lattice_angstrom": [[10.885, 0.0, 0.0], [0.0, 10.885, 0.0], [0.0, 0.0, 10.885]], "sites_fractional": [["Ti", 0.6959, 0.3243, 0.6399], ["O", 0.8565, 0.858, 0.5249], ["O", 0.9719, 0.1092, 0.8488], ["O", 0.4946, 0.0559, 0.1948], ["Zr", 0.1246, 0.3446, 0.3275], ["Zr", 0.222, 0.5537, 0.5395], ["Zr", 0.843, 0.2178, 0.2656], ["Zr", 0.6874, 0.7568, 0.5456], ["O", 0.2491, 0.3156, 0.1892], ["O", 0.5509, 0.3539, 0.1328], ["O", 0.0091, 0.9406, 0.6858], ["Zr", 0.9794, 0.2973, 0.6015], ["O", 0.0452, 0.4936, 0.267], ["O", 0.5787, 0.2972, 0.5246], ["O", 0.0131, 0.6662, 0.0683], ["Zr", 0.3552, 0.9111, 0.1771], ["Zr", 0.2526, 0.1489, 0.6495], ["O", 0.2725, 0.3953, 0.4314], ["Ti", 0.629, 0.0221, 0.7298], ["O", 0.7236, 0.879, 0.7207], ["O", 0.2552, 0.9553, 0.5956], ["O", 0.099, 0.3413, 0.9499], ["O", 0.95, 0.3062, 0.3986], ["O", 0.3689, 0.246, 0.764], ["O", 0.7297, 0.621, 0.4153], ["Ti", 0.4282, 0.6058, 0.7101], ["O", 0.2431, 0.5664, 0.9966], ["O", 0.5083, 0.5022, 0.3448], ["Zr", 0.314, 0.8661, 0.7478], ["Ti", 0.3871, 0.1091, 0.8956], ["Ti", 0.0565, 0.9743, 0.8922], ["O", 0.5595, 0.677, 0.6445], ["O", 0.4273, 0.4829, 0.8568], ["O", 0.4019, 0.4868, 0.5877], ["Ti", 0.258, 0.0026, 0.4249], ["Ti", 0.4506, 0.3872, 0.4451], ["O", 0.952, 0.8, 0.8632], ["Zr", 0.8175, 0.1971, 0.8884], ["O", 0.376, 0.9879, 0.0061], ["O", 0.4276, 0.7507, 0.1391], ["Zr", 0.0582, 0.9899, 0.2004], ["O", 0.4676, 0.9965, 0.7759], ["O", 0.4579, 0.2517, 0.3337], ["O", 0.4235, 0.7339, 0.8436], ["O", 0.0544, 0.4667, 0.5201], ["Zr", 0.4114, 0.6386, 0.9981], ["Zr", 0.5706, 0.3793, 0.9373], ["O", 0.3157, 0.7141, 0.6317], ["O", 0.1805, 0.8208, 0.8647], ["O", 0.6025, 0.0213, 0.5639], ["O", 0.4015, 0.9307, 0.3703], ["O", 0.9445, 0.6748, 0.3818], ["Zr", 0.246, 0.3853, 0.8372], ["O", 0.239, 0.0648, 0.2555], ["O", 0.8053, 0.1739, 0.0834], ["Zr", 0.6639, 0.0487, 0.0919], ["Zr", 0.8131, 0.5292, 0.8026], ["O", 0.1445, 0.2983, 0.7019], ["O", 0.7113, 0.0362, 0.908], ["O", 0.7241, 0.886, 0.124], ["O", 0.9225, 0.056, 0.3219], ["O", 0.9642, 0.9403, 0.0331], ["O", 0.1813, 0.8382, 0.1774], ["O", 0.8673, 0.1525, 0.5711], ["O", 0.6673, 0.8433, 0.3797], ["O", 0.2179, 0.5438, 0.746], ["Zr", 0.5324, 0.0829, 0.4023], ["O", 0.8687, 0.3256, 0.7532], ["Ti", 0.8845, 0.826, 0.7068], ["Ti", 0.7973, 0.7645, 0.3085], ["O", 0.99, 0.5394, 0.8218], ["Zr", 0.8553, 0.7738, 0.0372], ["O", 0.9394, 0.8279, 0.2264], ["Zr", 0.1018, 0.6502, 0.906], ["O", 0.5672, 0.549, 0.0398], ["O", 0.8271, 0.6669, 0.6621], ["O", 0.1116, 0.153, 0.5155], ["Zr", 0.0816, 0.6877, 0.2573], ["O", 0.1063, 0.9273, 0.3962], ["O", 0.7705, 0.6521, 0.9246], ["Zr", 0.6375, 0.5141, 0.2153], ["O", 0.6388, 0.4399, 0.7442], ["O", 0.749, 0.3771, 0.9451], ["O", 0.3622, 0.1324, 0.4973], ["O", 0.7614, 0.6574, 0.1818], ["O", 0.2345, 0.0473, 0.8112], ["O", 0.0317, 0.2225, 0.1928], ["O", 0.3129, 0.2468, 0.9874], ["Ti", 0.1463, 0.2364, 0.0628], ["O", 0.7759, 0.4056, 0.2716], ["O", 0.2045, 0.6556, 0.3925], ["Zr", 0.8865, 0.5002, 0.4054], ["O", 0.6726, 0.19, 0.7498], ["O", 0.5317, 0.1861, 0.9788], ["Zr", 0.9663, 0.0097, 0.5059], ["O", 0.8155, 0.4178, 0.5584], ["O", 0.6858, 0.127, 0.2954], ["Zr", 0.4192, 0.23, 0.1557], ["O", 0.1367, 0.0691, 0.0299]]}, "structure_after_r2scan": {"lattice_angstrom": [[10.99, 0.143, -0.204], [0.143, 10.452, -0.102], [-0.204, -0.102, 10.938]], "sites_fractional": [["Ti", 0.7032, 0.3117, 0.6365], ["O", 0.8417, 0.8793, 0.5106], ["O", 0.9674, 0.0923, 0.837], ["O", 0.493, 0.0483, 0.1971], ["Zr", 0.1189, 0.3393, 0.3443], ["Zr", 0.2284, 0.5539, 0.5496], ["Zr", 0.8384, 0.2288, 0.262], ["Zr", 0.6777, 0.7988, 0.5342], ["O", 0.2417, 0.323, 0.1986], ["O", 0.5334, 0.3694, 0.1416], ["O", 0.0267, 0.919, 0.6571], ["Zr", 0.9796, 0.3086, 0.609], ["O", 0.0354, 0.4931, 0.2748], ["O", 0.5888, 0.2664, 0.5204], ["O", 0.011, 0.658, 0.0619], ["Zr", 0.3539, 0.9019, 0.1801], ["Zr", 0.2543, 0.1491, 0.6502], ["O", 0.274, 0.3928, 0.4388], ["Ti", 0.6261, 0.0088, 0.7467], ["O", 0.7372, 0.8793, 0.7194], ["O", 0.2603, 0.9519, 0.596], ["O", 0.0977, 0.3563, 0.9548], ["O", 0.939, 0.3154, 0.4029], ["O", 0.3689, 0.2416, 0.7722], ["O", 0.7128, 0.6516, 0.3948], ["Ti", 0.4676, 0.599, 0.7065], ["O", 0.2495, 0.5578, 0.9866], ["O", 0.5097, 0.4969, 0.3649], ["Zr", 0.3151, 0.8574, 0.7504], ["Ti", 0.3799, 0.102, 0.9028], ["Ti", 0.0656, 0.9698, 0.9009], ["O", 0.5913, 0.671, 0.6405], ["O", 0.4331, 0.4816, 0.8578], ["O", 0.4083, 0.4708, 0.6015], ["Ti", 0.2679, 0.9995, 0.4253], ["Ti", 0.4527, 0.3756, 0.4532], ["O", 0.9598, 0.8013, 0.8548], ["Zr", 0.8169, 0.1877, 0.8891], ["O", 0.3754, 0.9694, 0.006], ["O", 0.4354, 0.7322, 0.153], ["Zr", 0.0588, 0.995, 0.2015], ["O", 0.4639, 0.9905, 0.7831], ["O", 0.4543, 0.2411, 0.3377], ["O", 0.4433, 0.7335, 0.8397], ["O", 0.056, 0.4698, 0.5227], ["Zr", 0.4129, 0.6408, 0.992], ["Zr", 0.5734, 0.3795, 0.9494], ["O", 0.3389, 0.7029, 0.6325], ["O", 0.1874, 0.8111, 0.8686], ["O", 0.5882, 0.9824, 0.5703], ["O", 0.4043, 0.9176, 0.3713], ["O", 0.937, 0.6894, 0.3829], ["Zr", 0.2499, 0.3894, 0.8452], ["O", 0.244, 0.0643, 0.2577], ["O", 0.803, 0.1714, 0.0823], ["Zr", 0.6575, 0.0529, 0.0982], ["Zr", 0.8022, 0.5397, 0.7722], ["O", 0.1411, 0.2952, 0.7141], ["O", 0.7051, 0.0233, 0.9134], ["O", 0.7333, 0.8877, 0.1311], ["O", 0.917, 0.0586, 0.3174], ["O", 0.9665, 0.9404, 0.0329], ["O", 0.1825, 0.8307, 0.1763], ["O", 0.8671, 0.1601, 0.5695], ["O", 0.6545, 0.8867, 0.3611], ["O", 0.2022, 0.5455, 0.7473], ["Zr", 0.5472, 0.0672, 0.3999], ["O", 0.8603, 0.3216, 0.7546], ["Ti", 0.8981, 0.8243, 0.6932], ["Ti", 0.7901, 0.7891, 0.2927], ["O", 0.9763, 0.5369, 0.8061], ["Zr", 0.8574, 0.7711, 0.0287], ["O", 0.9425, 0.8309, 0.2211], ["Zr", 0.0948, 0.6404, 0.8991], ["O", 0.5758, 0.5582, 0.0382], ["O", 0.8414, 0.6718, 0.632], ["O", 0.1101, 0.1702, 0.5104], ["Zr", 0.0769, 0.6869, 0.2638], ["O", 0.1095, 0.9323, 0.3906], ["O", 0.7654, 0.664, 0.9019], ["Zr", 0.6254, 0.5388, 0.2274], ["O", 0.6328, 0.4332, 0.7369], ["O", 0.7464, 0.3668, 0.9459], ["O", 0.3618, 0.1317, 0.5009], ["O", 0.7654, 0.6617, 0.1749], ["O", 0.2328, 0.0445, 0.8133], ["O", 0.0298, 0.2212, 0.1982], ["O", 0.3048, 0.2447, 0.994], ["Ti", 0.142, 0.2495, 0.0698], ["O", 0.7633, 0.4206, 0.2767], ["O", 0.1976, 0.6584, 0.4044], ["Zr", 0.8782, 0.5162, 0.4129], ["O", 0.6766, 0.1751, 0.7475], ["O", 0.5263, 0.1829, 0.9899], ["Zr", 0.97, 0.0144, 0.4968], ["O", 0.8091, 0.4316, 0.5672], ["O", 0.6833, 0.1385, 0.2864], ["Zr", 0.4131, 0.235, 0.1626], ["O", 0.1367, 0.0729, 0.0328]]}, "run_times": ["r²SCAN and HSE06 on the channel's crystal in our DFT code (8 atoms): 26 s on 16 vCPUs (Intel Xeon).", "melt, quench and vibrations of the glass with PET-MAD, 6 runs (99 atoms): 1,515 to 1,631 s each on 4 vCPUs (AMD EPYC).", "r²SCAN relaxation of the glass in our DFT code, 6 runs (99 atoms): 95 to 451 s each on 16 vCPUs (AMD EPYC, Intel Xeon).", "levels of the glass in our DFT code, once with HSE06 and twice with dielectric-dependent PBE0, 6 runs (99 atoms): 178 to 382 s each on 16 vCPUs (AMD EPYC, Intel Xeon).", "melt and quench of the insulator on the channel with PET-MAD, 10 runs (215 atoms): 474 to 1,211 s each on 16 vCPUs (AMD EPYC, Intel Xeon).", "r²SCAN relaxation of the stack in our DFT code, 10 runs (215 atoms): 147 to 498 s each on 16 vCPUs (AMD EPYC, Intel Xeon)."]}